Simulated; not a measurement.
{"formula": "YCu3Ga2", "space_group": "P6_3/mmc", "property": "Bader charges", "method": {"name": "r²SCAN, with Bader's analysis of the density", "program": "our DFT code", "known_error": "In our tests on over 100 crystals, our DFT code's and VASP's mean charges of an element differed by 0.01 e in the median, and by about 0.3 e at most, in perchlorates, where our DFT code's match a calculation with all the electrons."}, "notes": ["Sites are numbered by element in the order of the structure's list, and are given only where an element's atoms differ by 0.05 e or more.", "A Bader charge is not an oxidation state: in a salt it's usually smaller, and in an alloy it also counts how the atoms share the space.", "Our own script averages the atoms' charges, and gives any maximum of the density on a bond between two like atoms of a non-metal or metalloid to those atoms.", "Electrons between the atoms, as in an electride, count as an atom's unless the density has a maximum there."], "values": {"mean_charges_e": {"Y": 1.7, "Cu": -0.34, "Ga": -0.34}, "charges_of_unlike_sites_e": {"Cu1": -0.08, "Cu2": -0.47}, "mean_basin_volumes_Å3": {"Y": 16.3, "Cu": 14.7, "Ga": 17.8}}, "structure": {"cell": {"a": 4.106, "c": 13.169}, "sites": [["Y", "2b", 0, 0, 0.25], ["Cu", "2a", 0, 0, 0], ["Cu", "4f", "1/3", "2/3", 0.0827], ["Ga", "4f", "1/3", "2/3", 0.6069]], "relaxed_in": "r²SCAN", "starting_structure": "a calculated one from the Alexandria database"}, "ground_state": {"method": "r²SCAN", "program": "our DFT code", "energy_above_hull_meV_per_atom": 51, "magnetic_order": "none"}, "notes_on_the_results": {"notes": ["The remaining notes are on the crystal's structure and ground state.", "The crystal lies 51 meV per atom above another structure of this formula, one built by analogy with a form of ErCu₃Ga₂, in space group Cmmm."]}, "run_times": {"this_property": ["Our DFT code, r²SCAN single point with Bader charges (12 atoms, 576 k-points): 81 s on 4 vCPUs (Intel Xeon)."]}}